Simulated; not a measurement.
{"formula": "FePuF6", "space_group": "P-1", "property": "band gap", "method": {"name": "HSE06, without phonons or spin–orbit coupling", "program": "dft"}, "notes": ["HSE06 exaggerates a metal's splitting of the spins, and can make a half-metal of one that really has no such gap, or no moments.", "The calculation keeps the crystal's symmetry, so it could miss a gap that needs orbitals or charges to order, or atoms to pair.", "The remaining notes are on the crystal's structure and ground state.", "The crystal's structure is within 0.1 Å of space group R-3.", "A partly filled 5f shell has several states in r²SCAN, and a calculation can end in one that is up to 0.1 eV per atom above the lowest, with another gap and another ranking of the magnetic orders. An order of the 5f electrons can distort a crystal far more here than it really does: in our tests it strained a cubic one by 3.5%.", "r²SCAN puts the filled 5f levels of plutonium too high and the empty ones too low, which can close a gap, and then makes its magnetic order unreliable.", "The ground state's two gaps alone don't show whether spin–orbit coupling has inverted the bands.", "r²SCAN+U can choose the wrong magnetic order, or give one to a crystal that really has none."], "caution": "Some of these results are doubtful; see the notes after them.", "values": {"band_gap_eV": 0.0, "gap_of_one_spin_eV": 7.89, "sizes_of_the_largest_moments_within_atomic_spheres_μB": {"Pu": 3.96, "Fe": 3.88}}, "structure": {"cell": {"a": 5.237, "b": 5.24, "c": 5.944, "alpha": 63.92, "beta": 64.47, "gamma": 60.18}, "sites": [["Fe", "1a", 0, 0, 0], ["Pu", "1h", 0.5, 0.5, 0.5], ["F", "2i", 0.1013, 0.3759, 0.7557], ["F", "2i", 0.2439, 0.9041, 0.2331], ["F", "2i", 0.3649, 0.7615, 0.7684]], "relaxed_in": "r²SCAN+U (U = 2.5 eV on Fe)", "starting_structure": "a calculated one from the Alexandria database"}, "ground_state": {"method": "r²SCAN+U", "program": "dft", "energy_above_hull_meV_per_atom": 74, "band_gap_eV": 0.0, "band_gap_with_spin_orbit_eV": 0.06, "magnetic_order": "ferrimagnetic"}, "notes_on_the_results": {"notes": ["The bands touch, cross or nearly do, so any gap is under 0.05 eV.", "The band edges aren't followed once the gap has closed, so how far the bands overlap or have crossed is unknown.", "It is a half-metal in HSE06: the spin of the positive moments has a gap of 7.89 eV, with the Fermi level about 3.9 eV above the gap's lower edge.", "In r²SCAN+U it is a half-metal too.", "The remaining notes are on the crystal's structure and ground state.", "The crystal's relaxation moved far from the starting structure.", "The crystal's relaxation began in space group C2/m with 8 atoms in the primitive cell, and didn't keep that symmetry.", "The ground state's moments on plutonium are the spins alone, without the orbital moments that spin–orbit coupling brings. The real moments on plutonium, and their order, may be quite different, or they may vanish.", "The crystal comes out as a metal with its U, which suits insulators: a U favours moments, and an order of charges or orbitals that would open a gap can be missed."], "on_the_method": {"known_error": "In our tests HSE06 and r²SCAN disagreed on which magnets are half-metals, as on Co₂MnSi and Co₂FeSi, and we have no test of one spin's gap against measurement."}}, "run_times": {"this_property": ["HSE06 single point with band energies, 2 runs (8 atoms, 5×5×5 k-mesh, bands at 16 k-points, spin-polarised): 8.5 to 33 min each on 16 vCPUs (Intel Xeon).", "PBEsol+U single point, 3 runs (8 atoms, 3×3×3 k-mesh, spin-polarised): 8 to 48 s each on 4 vCPUs (Intel Xeon), summing to 88 s.", "PBEsol+U search for the lowest filling of the orbitals (8 atoms, 3×3×3 k-mesh, spin-polarised, light settings): 1.8 min on 4 vCPUs (Intel Xeon).", "Together these used 11 vCPU-hours."]}}